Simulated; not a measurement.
{"formula": "CaMgGe", "space_group": "Pnma", "property": "Seebeck coefficient against doping and temperature", "of": {"carriers": "holes"}, "method": {"name": "Boltzmann equation at a constant relaxation time, on HSE06's bands with spin–orbit coupling, as our own script fitted them to its levels and r²SCAN's", "program": "The DFT code and BoltzTraP2 26.3.1", "known_error": "In our tests on 16 doped crystals with gaps under 1 eV in r²SCAN, it missed 66 measured coefficients by 20 μV/K in the median, and nine in ten by under 70. Our checks add no k-points between the lines that a note describes, so a value can occasionally be off by several times what they show, above all where many bands cross near an edge, as in a supercell."}, "notes": ["Each mass is that of one parabolic band with as many holes and the same conductivity or Seebeck coefficient. Those are of the holes alone, and count the undoped crystal's own among them.", "The values without an axis are for grains of all orientations side by side.", "While one sign of carrier conducts, the coefficient depends on how the relaxation time changes with energy, and not on its length. The second set of values has scattering in proportion to the density of states, which in doped crystals missed measurements by more, nearly always falling short, and sometimes had the wrong sign.", "Doping only moves the Fermi level in the static crystal's bands, which is crude at 10²¹ per cm³. Phonon drag and polarons are left out, and whether the crystal can be so doped or so heated isn't calculated."], "caution": "Some of these results are doubtful; see the notes after them.", "structure": {"cell": {"a": 7.5, "b": 4.439, "c": 8.33}, "sites": [["Ca", "4c", 0.0197, 0.25, 0.1805], ["Mg", "4c", 0.1428, 0.25, 0.5634], ["Ge", "4c", 0.2691, 0.25, 0.8856]], "relaxed_in": "r²SCAN", "starting_structure": "a calculated one from the Materials Project"}, "values": {"net_doping_per_cm3": [1e+18, 1e+19, 1e+20, 1e+21], "seebeck_coefficient_microvolt_per_K": {"300 K": [336, 162, 72, 37], "600 K": [null, 226, 136, 68], "900 K": [-19, 63, 183, 95]}, "seebeck_coefficient_with_scattering_by_density_of_states_microvolt_per_K": {"300 K": [276, 97, 17, 13], "600 K": [205, 170, 47, 19], "900 K": [127, 137, 83, 25]}, "seebeck_coefficient_by_axis_microvolt_per_K": {"a": {"300 K": [330, 150, 51, 31], "600 K": [244, 232, 105, 56], "900 K": [null, 175, 154, 78]}, "b": {"300 K": [350, 190, 108, 39], "600 K": [null, 234, 178, 74], "900 K": [null, null, 216, 107]}, "c": {"300 K": [349, 182, 80, 40], "600 K": [null, 209, 150, 72], "900 K": [null, null, 193, 98]}}, "conductivity_over_relaxation_time_1e18_per_ohm_m_s": {"300 K": [0.1, 0.91, 6.1, 40], "600 K": [0.39, 0.81, 5.7, 39], "900 K": [1.7, 1.7, 5.4, 38]}, "conductivity_over_relaxation_time_by_axis_1e18_per_ohm_m_s": {"a": {"300 K": [0.21, 1.8, 9.1, 36], "600 K": [0.51, 1.3, 8.1, 36], "900 K": [1.7, 2.0, 7.0, 35]}, "b": {"300 K": [0.038, 0.35, 4.2, 43], "600 K": [null, 0.46, 4.3, 43], "900 K": [1.6, 1.5, 4.5, 42]}, "c": {"300 K": [0.06, 0.57, 5.0, 40], "600 K": [0.38, 0.61, 4.8, 40], "900 K": [1.7, 1.7, 4.7, 38]}}, "undoped_seebeck_coefficient_microvolt_per_K": {"300 K": null, "600 K": null, "900 K": -29}, "undoped_seebeck_coefficient_with_scattering_by_density_of_states_microvolt_per_K": {"300 K": 411, "600 K": 198, "900 K": 125}, "undoped_seebeck_coefficient_by_axis_microvolt_per_K": {"a": {"300 K": null, "600 K": null, "900 K": null}, "b": {"300 K": null, "600 K": null, "900 K": null}, "c": {"300 K": null, "600 K": null, "900 K": -103}}, "undoped_conductivity_over_relaxation_time_1e18_per_ohm_m_s": {"300 K": 0.011, "600 K": 0.38, "900 K": 1.6}, "undoped_conductivity_over_relaxation_time_by_axis_1e18_per_ohm_m_s": {"a": {"300 K": 0.015, "600 K": 0.45, "900 K": 1.7}, "b": {"300 K": null, "600 K": null, "900 K": 1.6}, "c": {"300 K": null, "600 K": 0.39, "900 K": 1.7}}, "undoped_carriers_of_each_sign_per_cm3": {"300 K": 6.7e+16, "600 K": 2.9e+18, "900 K": 1.5e+19}, "fermi_level_below_the_valence_band_top_eV": {"300 K": [-0.04, 0.04, 0.17, 0.47], "600 K": [-0.08, -0.02, 0.15, 0.46], "900 K": [-0.07, -0.04, 0.11, 0.44]}, "conductivity_mass_in_electron_masses": {"300 K": [0.28, 0.31, 0.46, 0.71], "600 K": [0.38, 0.39, 0.49, 0.72], "900 K": [0.48, 0.48, 0.54, 0.73]}, "seebeck_mass_in_electron_masses": {"300 K": [0.3, 0.32, 0.53, 1.2], "600 K": [null, 0.42, 0.57, 1.2], "900 K": [0.56, 0.56, 0.67, 1.1]}, "highest_power_factor_over_relaxation_time_1e10_W_per_m_K2_s": {"300 K": 5.3, "600 K": null, "900 K": 35}, "doping_at_that_power_factor_per_cm3": {"300 K": 1e+21, "600 K": null, "900 K": 1e+21}, "seebeck_coefficient_at_that_power_factor_microvolt_per_K": {"300 K": 37, "600 K": null, "900 K": 95}, "with_a_coefficient_of_at_least_100_microvolt_per_K": {"highest_power_factor_over_relaxation_time_1e10_W_per_m_K2_s": {"300 K": 2.5, "600 K": null, "900 K": 34}, "doping_at_that_power_factor_per_cm3": {"300 K": 3e+19, "600 K": null, "900 K": 9e+20}, "seebeck_coefficient_at_that_power_factor_microvolt_per_K": {"300 K": 101, "600 K": null, "900 K": 101}}, "gap_of_these_bands_eV": 0.27}, "ground_state": {"method": "r²SCAN", "program": "dft", "energy_above_hull_meV_per_atom": 0, "magnetic_order": "none"}, "notes_on_the_results": {"notes": ["The bands are r²SCAN's, corrected by a fit to HSE06's own levels at 51 k-points. Near the edges the fit misses a point that is left out of it by about 4 meV, on average.", "The bands have a gap of 0.27 eV, against a gap of 0.17 eV in r²SCAN with spin–orbit coupling. HSE06 was made self-consistent on a thin k-mesh, which can widen a narrow gap by about 0.05 eV.", "Within 0.3 eV of their top, the valence bands have maxima at Γ (one valley) and at Γ (one valley, 0.16 eV lower).", "The sums count the calculated bands' states within 1.2 eV of the band edges, with BoltzTraP2's limit on the Fermi function's argument (fd._FD_XMAX) set to 60. For the second set, our script finds the mean squared velocity at each energy in bins of 0.005 meV, on up to eight randomly shifted k-meshes.", "BoltzTraP2 interpolated the bands from 1,369 k-points that symmetry leaves distinct, and misses further points near the edges by about 2 meV. The crystal's lattice planes lie up to 8.3 Å apart, so each k-point near a band edge was put on a line of 12 across the zone, at right angles to those planes. As a check, the sums were repeated with lines of half as many, and with a Fourier series that is smoother from one line to the next, and on a coarser mesh of the interpolated bands, each time with other random shifts. That changes the given tables of Seebeck coefficients and conductivities by 5% or less, with a coefficient's size taken as at least 86 μV/K and at most 500. Any that it changes by over 5%, or doesn't give, is null, as is an axis's coefficient wherever its conductivity is. So is any mass or power factor that rests on one, or itself changes by over 10%, or whose best doping isn't settled.", "The undoped crystal's own electrons and holes change the coefficient by 10 μV/K or more up to 10¹⁹ per cm³ at 600 K and up to 10²⁰ at 900 K, and the second set's often at heavier doping and lower temperature too. Those values, of which some even have their sign reversed, hang on the gap, and on giving electrons and holes the same relaxation time.", "The undoped values hang on the gap, and the coefficient above all on the assumption that electrons and holes have the same relaxation time. At 900 K the two sets disagree even in its sign, so the bands alone don't settle it. At 300 K they hold only for a perfect crystal, since a real one's defects can outnumber so few carriers.", "The highest power factor is sought among the dopings of 10¹⁷ to 10²¹ per cm³ that give the coefficient the carriers' own sign, and leave the Fermi level within 0.5 eV of the gap. At 300 and 900 K it is still rising at one of those limits. At 300 and 900 K its coefficient is under 100 μV/K in size, so the carriers' own conduction of heat would leave a poor thermoelectric.", "The remaining notes are on the crystal's structure and ground state.", "Learned potentials relaxed some other structures of this formula and put them higher, and DFT didn't calculate them, so one may still be lower.", "In r²SCAN, a gap as narrow as this crystal's is often half the real one, or less."]}, "run_times": {"this_property": ["r²SCAN+SOC single point with band energies, 17 runs (12 atoms, 72 k-points): from 12 s (bands at 9 k-points) to 1.9 min (bands at 102 k-points) on 16 vCPUs, summing to 14 min.", "Gaussian-process model of a hybrid's correction to the bands, 4 runs: 1 to 2 s each on 4 vCPUs (AMD EPYC), summing to 7 s.", "HSE06+SOC single point with band energies, 3 runs (12 atoms, 16 k-points, light settings): from 2.5 min (bands at 12 k-points) to 3.8 min (bands at 18 k-points) on 16 vCPUs (AMD EPYC), summing to 8.8 min.", "BoltzTraP2, band interpolation and Boltzmann transport, 4 runs (12 atoms, 9 bands): from 30 s to 77 s (both of those: 1,369 irreducible k-points) on 4 vCPUs (Intel Xeon), summing to 3.8 min.", "BoltzTraP2, band interpolation and search for valleys (12 atoms, 9 bands, 454 irreducible k-points): 13 s on 4 vCPUs (Intel Xeon).", "Together these used 6.3 vCPU-hours."]}}